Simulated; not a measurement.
{"formula": "Sr6Sc2Al4O15", "space_group": "C2", "property": "surface energy and band edges", "of": {"face": "(0 0 1)", "terminations": ["half a plane of Sr, with O at 0.24 Å beneath it as cut", "half a plane of Sr, with O at 0.24 Å beneath it as cut"]}, "method": {"name": "r²SCAN on a slab, with HSE06 for the band edges that are marked so", "program": "dft", "known_error": "In our tests on ten faces, ionisation energies were on average 0.4 eV off in HSE06 and 0.8 in r²SCAN, and up to 1.1 and 1.7 too low (MgO), and seven faces' affinities 0.3 and 0.4 eV off on average, and up to 0.9 and 1.2; the surface energy is untested."}, "notes": ["The band edges are the crystal's own, and leave out the face's states in the gap, which either side may hold.", "The cut leaves half of one plane on each side, and a face that ends in a whole plane can have very different values.", "The cut breaks 28.9 Sr–O (2.51 to 3.12 Å) and 4.1 Sc–O (2.13 Å) bonds per nm², for the two new faces together.", "The slab's two sides end in the same planes, but their atoms may lie differently, so its energy and stress are their means, and any pair of numbers has one for each.", "The slab is bare and stoichiometric. A learned potential (PET-OMat) chose its cut and starting positions, from which r²SCAN relaxed it, with its middle held. A reconstruction may have been missed.", "The remaining notes are on the crystal's structure and ground state.", "The gap in r²SCAN is typically 20 to 30% too narrow, by our tests."], "caution": "Some of these results are doubtful; see the notes after them.", "structure": {"cell": {"a": 17.215, "b": 5.626, "c": 7.559, "beta": 91.33}, "sites": [["Sr", "2a", 0, 0, 0], ["Sr", "2b", 0, 0.9401, 0.5], ["Sr", "4c", 0.1621, 0.5464, 0.9722], ["Sr", "4c", 0.1736, 0.5268, 0.4983], ["Sc", "4c", 0.1583, 0.0263, 0.2489], ["Al", "4c", 0.0153, 0.5007, 0.2283], ["Al", "4c", 0.1923, 0.0352, 0.7552], ["O", "2a", 0, 0.4846, 0], ["O", "4c", 0.0549, 0.2225, 0.2779], ["O", "4c", 0.0707, 0.6064, 0.6894], ["O", "4c", 0.0874, 0.7222, 0.2537], ["O", "4c", 0.1401, 0.03, 0.9535], ["O", "4c", 0.1616, 0.0296, 0.5303], ["O", "4c", 0.2383, 0.3012, 0.2278], ["O", "4c", 0.2472, 0.3006, 0.7664]], "relaxed_in": "r²SCAN", "starting_structure": "a guess, made by putting other elements into another crystal's structure, and relaxing or resizing it with learned potentials", "slab": {"atoms": 162, "thickness_A": 22.7, "surface_cell": {"a": 9.06, "b": 11.25, "gamma": 108.1}}}, "values": {"mean_surface_energy_J_per_m2": 1.19, "ionisation_energy_eV": [4.54, 4.48], "electron_affinity_eV": [-0.27, -0.34], "ionisation_energy_hse06_eV": [5.23, 5.16], "electron_affinity_hse06_eV": [-0.55, -0.61], "filled_surface_states_above_valence_top_eV": 0.6, "mean_tensile_surface_stress_averaged_over_directions_N_per_m": -0.5, "outer_atoms_move_out_from_slab_middle_A": [{"Sr": {"least": -0.64, "greatest": -0.14}}, {"Sr": {"least": -0.57, "greatest": -0.14}}]}, "ground_state": {"method": "r²SCAN", "program": "dft", "energy_above_hull_meV_per_atom": 0, "magnetic_order": "none"}, "notes_on_the_results": {"notes": ["Those differ slightly, which adds to the error of any difference between the runs, and can by itself fail a check.", "The slab's lowest empty level lies 0.9 eV below the crystal's conduction band. It isn't counted as a state of the face, since it is bound by under 0.7 eV, if at all, and so probably spreads into the vacuum."]}, "run_times": {"this_property": ["The learned potential PET-OMat, first guess at the structure, which DFT may not use (27 atoms): 11 s on 4 vCPUs (Intel Xeon).", "The learned potential PET-OMat, screening and relaxations of candidate slabs, 3 runs (at most 128 atoms): from 3.7 min (1 face) to 20 min (15 faces) on 16 vCPUs (AMD EPYC), summing to 29 min.", "r²SCAN single point, 2 runs (81 atoms, cell with vacuum): 2.1 min (12 k-points) and 15 min (80 k-points) on 16 vCPUs (AMD EPYC).", "r²SCAN single point, 3 runs (27 atoms): from 28 s (36 k-points) to 40 s (48 k-points) on 4 vCPUs (AMD EPYC), summing to 98 s.", "r²SCAN single point, 28 runs: from 13 s (54 atoms, 6 k-points, cell with vacuum) to 2.8 min (81 atoms, 50 k-points, cell with vacuum) on 16 vCPUs, summing to 24 min.", "r²SCAN relaxation in a fixed cell, 13 runs (cell with vacuum): from 31 s (54 atoms, 9 k-points, 6 steps) to 4.2 min (81 atoms, 6 k-points, 10 steps) on 16 vCPUs, summing to 19 min.", "r²SCAN single point with band energies, 6 runs (cell with vacuum): from 1.7 min (81 atoms, 12 k-points, bands at 22 k-points) to 4.2 min (162 atoms, 6 k-points, bands at 14 k-points) on 16 vCPUs, summing to 16 min.", "r²SCAN single point with band energies, 2 runs (27 atoms, bands at 1 k-point): 15 s (15 k-points) and 21 s (30 k-points) on 4 vCPUs (AMD EPYC).", "HSE06 single point with band energies (27 atoms, 15 k-points, bands at 2 k-points): 28 s on 16 vCPUs (AMD EPYC).", "HSE06 single point, 5 runs (cell with vacuum): from 60 s (54 atoms, 6 k-points) to 3.5 min (108 atoms, 3 k-points) on 16 vCPUs, summing to 11 min.", "Together these used 31 vCPU-hours.", "These runs were for 7 cuts of its faces together."]}}